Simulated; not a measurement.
{"formula": "TaPt4Zn3", "space_group": "P4/mmm", "property": "optical response and colour of a metal", "method": {"name": "r²SCAN", "program": "dft", "known_error": "In our tests on 21 metals, its reflectance near 633 nm missed the measured one by 4 percentage points in the median, but by 19 to 28 in copper, TiN and AuAl₂, and in an earlier test by 38 in VN."}, "notes": ["The spectrum is that of independent particles, without local fields or spin–orbit coupling. The free electrons' damping isn't calculated, but taken as 0.1 eV. The transitions between bands are smeared by 0.1 eV, and their lifetimes, which would smooth peaks and dips, are left out.", "A reflectance is a flat surface's at normal incidence, and the colour is that of its mirror reflection in daylight. They and ε are means over polarisations. The film is free-standing and has that mean ε, and the sunlight is AM1.5G. The sphere is far smaller than the wavelength, and a value for a range is a mean over photon energy.", "The lowest plasmon is taken as the first energy at which ε₁ rises through zero with an ε₂ under 2, or under 5 if that zero is sharp. The strongest peak of energy loss can lie far higher. Over 8 eV ε₁ often grazes zero, so the plasmon can be many eV wide, and another zero could have counted. Its energy hasn't been tested against measurement."], "values": {"unscreened_plasma_energy_of_free_electrons_eV": 5.9, "least_unscreened_plasma_energy_over_polarisations_eV": 5.76, "polarisation_of_plasmon_and_onset": "none, as they are those of the mean ε", "lowest_plasmon_eV": 17.37, "interband_onset_eV": null, "reflectance_percent": {"450 nm": 54, "550 nm": 58, "633 nm": 63, "650 nm": 65}, "permittivity_at_633_nm": {"ε1": -7.3, "ε2": 18}, "interband_ε2": {"0.5 eV": 53, "0.75 eV": 43, "1 eV": 31, "1.25 eV": 32, "1.5 eV": 31, "2 eV": 17, "3 eV": 13, "5 eV": 8.1}, "plasmonic_quality_−ε1/ε2_at_633_nm": 0.41, "colour_CIELAB": {"L*": 81, "a*": 0, "b*": 4, "C*": 4}, "sunlight_absorbed_by_an_opaque_piece_percent": 35, "daylight_through_a_10_nm_film_percent": 24, "width_of_hyperbolic_range_eV": 0.0, "absorption_of_a_small_sphere_in_water_um2_per_um3": {"400 to 700 nm": 17, "700 to 1350 nm": 4.2}, "mean_interband_ε2_from_800_to_2500_nm": 37}, "structure": {"cell": {"a": 2.847, "c": 14.476}, "sites": [["Ta", "1a", 0, 0, 0], ["Pt", "2h", 0.5, 0.5, 0.1348], ["Pt", "2h", 0.5, 0.5, 0.3791], ["Zn", "1b", 0, 0, 0.5], ["Zn", "2g", 0, 0, 0.26]], "relaxed_in": "r²SCAN", "starting_structure": "a calculated one from the Alexandria database"}, "ground_state": {"method": "r²SCAN", "program": "dft", "energy_above_hull_meV_per_atom": 9, "magnetic_order": "none"}, "notes_on_the_results": {"notes": ["The free electrons' plasma energy is 5.90 eV (5.8 across c and 6.2 along c). The mean ε₁ first rises through zero at 4.54 eV, but with an ε₂ of 8.0 that is too damped to count as a plasmon. The lowest zero that is sharp, or has little loss, is the plasmon at 17.37 eV.", "The mean ε₂ of the transitions between bands is already over 1 at 0.3 eV, the lowest energy that is looked at, so no onset is given. A clear window, in which it stays under 1 just above the plasmon, is looked for only where the plasmon lies under 5 eV.", "At 633 nm, by axis, ε is −4.0 + 21i across c and −14 + 12i along c. Depending on the polarisation, it reflects 58% across c and 73% along c, a contrast of 15 points.", "The absorption of a small sphere of it in water has no strong, clear peak between 0.5 and 5 eV, but rises to 51 μm² per μm³ by 5 eV. The sphere's plasmon needs ε₁ near −3.5 and a small ε₂.", "From 3.98 eV to 4.74 eV, ε₁ is negative for one polarisation and positive for another, and that is the widest of several such stretches. But to count as hyperbolic it has to be larger in size than ε₂ in both, and no such range is 0.05 eV wide. Within that stretch it comes nearest at 4.36 eV, where ε is −1.1 + 9.1i across c and 1.2 + 7.3i along c."]}, "run_times": {"this_property": ["r²SCAN single point with independent-particle optics (8 atoms, 484 k-points, 62 empty bands): 30 min on 4 vCPUs (AMD EPYC)."]}}